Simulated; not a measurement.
{"formula": "HfB2O5", "space_group": "P2_1/c", "property": "relaxed structure and formation energy", "method": {"name": "r²SCAN", "program": "dft", "known_error": "On oxides and halides in our tests, it missed measured formation enthalpies by 0.07 eV per atom and volumes by 1% on average. Its competing phases and elements may have used any of our builds. Put on one zero, their energies agreed within 0.13 meV per atom in nine of ten, but about one magnetic run in fifty ended in another state."}, "notes": ["A learned potential took the relaxation's first steps, and DFT finished it. No distortion of lower symmetry was looked for, except any that an order of spins or orbitals brings, so the crystal may be unstable against one.", "The values with spin–orbit coupling rest on a further run, with no atom moved. All the others leave it out.", "The hull is built from a list of measured and predicted phases of these elements, in the same method. Most of those were relaxed by a learned potential and then loosely by DFT, which in a few left the potential's cell as it was.", "In our tests the cohesive energies of 22 transition metals missed by 0.4 eV per atom on average, and a compound carries its elements' errors in proportion.", "A label such as B1 counts that element's sites, in the structure's order.", "The formation energy is relative to hcp Hf, α-rhombohedral B and O₂ molecules.", "Our list of phases has no other structure of this formula, so none was compared.", "The gap in r²SCAN is typically 20 to 30% too narrow, by our tests."], "values": {"formation_energy_eV_per_atom": -3.04, "energy_above_hull_meV_per_atom": 0, "cohesive_energy_eV_per_atom": 7.16, "band_gap_eV": 5.01, "gap_is_direct": false, "least_direct_gap_eV": 5.14, "density_g_per_cm3": 6.85, "volume_Å3_per_atom": 8.49, "magnetic_order": "none", "formation_energy_with_spin_orbit_eV_per_atom": -3.037, "band_gap_with_spin_orbit_eV": 5.0, "least_direct_gap_with_spin_orbit_eV": 5.14, "dimensions_of_bonding": 3, "is_polar": false, "nearest_neighbours_Å": {"B–O": 1.42, "Hf–O": 2.08}, "neighbours": {"Hf": "8 O at 2.08 to 2.42 Å [2 more O at 3.25 to 3.33 Å]", "B1 and B2": "4 O at 1.42 to 1.53 Å", "O1 and O2": "1 B at 1.42 to 1.45 Å and 2 Hf at 2.08 to 2.26 Å", "O3": "2 B at 1.50 and 1.53 Å (112° apart) and 2 Hf at 2.29 and 2.42 Å", "O4 and O5": "2 B at 1.46 to 1.47 Å (121 to 125° apart) and 1 Hf at 2.18 Å"}, "shortest_distances_of_other_pairs_Å": {"Hf–Hf": 3.43}, "lowest_mixture_of_other_formulas": [{"formula": "B2O3", "space_group": "P3_121", "share_of_atoms": 0.625, "formation_energy_eV_per_atom": -2.544, "structure_is_from": "the Materials Project"}, {"formula": "HfO2", "space_group": "P2_1/c", "share_of_atoms": 0.375, "formation_energy_eV_per_atom": -3.802, "structure_is_from": "the Materials Project"}], "energy_above_that_mixture_meV_per_atom": -24}, "structure": {"cell": {"a": 4.384, "b": 6.906, "c": 8.97, "beta": 90.72}, "sites": [["Hf", "4e", 0.0012, 0.1123, 0.1707], ["B", "4e", 0.4643, 0.0869, 0.6664], ["B", "4e", 0.4727, 0.7293, 0.5764], ["O", "4e", 0.2132, 0.5903, 0.8206], ["O", "4e", 0.2315, 0.5971, 0.532], ["O", "4e", 0.3051, 0.1551, 0.8082], ["O", "4e", 0.3294, 0.6047, 0.1503], ["O", "4e", 0.3471, 0.2217, 0.5547]], "relaxed_in": "r²SCAN", "before_relaxation": {"source": "a calculated one from the Materials Project", "space_group": "P2_1/c", "cell": {"a": 4.373, "b": 6.889, "c": 8.959, "beta": 90.62}, "sites": [["Hf", "4e", 0.0008, 0.1119, 0.1705], ["B", "4e", 0.464, 0.0869, 0.6668], ["B", "4e", 0.4731, 0.7287, 0.5762], ["O", "4e", 0.2123, 0.5904, 0.8201], ["O", "4e", 0.2306, 0.5965, 0.5317], ["O", "4e", 0.3034, 0.155, 0.8086], ["O", "4e", 0.329, 0.6052, 0.1508], ["O", "4e", 0.3464, 0.2224, 0.5553]]}}, "notes_on_the_results": {"notes": ["Through its 8 O, Hf shares edges with 3 Hf and 2 B, and corners with 8 B. Through its 4 O, B1 shares edges with 2 Hf, and corners with 2 Hf and 3 B (B–O–B 112 to 125°). Through its 4 O, B2 shares corners with 6 Hf and 3 B (B–O–B 112 to 125°).", "The relaxed crystal is itself among the listed phases, one from the Materials Project, and the Materials Project or the COD lists a sample in its space group.", "No moments survive from a start with parallel spins.", "The band gap is indirect, from the zone-boundary point k = (0.5, 0, 0) to Γ. The least direct gap lies at a point near k = (0.03, 0.19, −0.11). Here k is in the reciprocal axes of the conventional cell."]}, "run_times": {"relaxation_and_ground_state": ["The learned potential PET-MAD, first guess at the structure, which DFT may not use (32 atoms): 17 s on 4 vCPUs (Intel Xeon).", "r²SCAN single point, 2 runs (32 atoms): 6 s (36 k-points, spin-polarised) and 17 s (144 k-points) on 16 vCPUs.", "r²SCAN single point (32 atoms, 24 k-points): 12 s on 4 vCPUs (AMD EPYC).", "r²SCAN relaxation (32 atoms, 36 k-points, 5 steps): 6 s on 16 vCPUs (AMD EPYC).", "r²SCAN single point with band energies, 3 runs (32 atoms, 36 k-points): from 5 s (bands at 17 k-points) to 16 s (bands at 93 k-points) on 16 vCPUs (AMD EPYC), summing to 30 s.", "r²SCAN+SOC single point with band energies (32 atoms, 24 k-points, bands at 13 k-points): 41 s on 16 vCPUs (Intel Xeon).", "Together these used 29 vCPU-minutes."]}}